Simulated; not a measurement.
{"formula": "Mg4In3Bi", "space_group": "Pmma", "property": "optical response and colour of a metal", "method": {"name": "r²SCAN", "program": "dft", "known_error": "In our tests on 21 metals, its reflectance near 633 nm missed the measured one by 4 percentage points in the median, but by 19 to 28 in copper, TiN and AuAl₂, and in an earlier test by 38 in VN."}, "notes": ["The spectrum is that of independent particles, without local fields or spin–orbit coupling. The free electrons' damping isn't calculated, but taken as 0.1 eV. The transitions between bands are smeared by 0.1 eV, and their lifetimes, which would smooth peaks and dips, are left out.", "A reflectance is a flat surface's at normal incidence, and the colour is that of its mirror reflection in daylight. They and ε are means over polarisations. The film is free-standing and has that mean ε, and the sunlight is AM1.5G. The sphere is far smaller than the wavelength, and a value for a range is a mean over photon energy. The dip is the lowest clear local minimum from 390 to 750 nm, and its place is only rough.", "The lowest plasmon is taken as the first energy at which ε₁ rises through zero with an ε₂ under 2, or under 5 if that zero is sharp. The strongest peak of energy loss can lie far higher. Over 8 eV ε₁ often grazes zero, so the plasmon can be many eV wide, and another zero could have counted. Its energy hasn't been tested against measurement."], "values": {"unscreened_plasma_energy_of_free_electrons_eV": 6.4, "least_unscreened_plasma_energy_over_polarisations_eV": 5.88, "polarisation_of_plasmon_and_onset": "along b", "lowest_plasmon_eV": 11.56, "interband_onset_eV": null, "reflectance_percent": {"450 nm": 81, "550 nm": 77, "633 nm": 78, "650 nm": 79}, "permittivity_at_633_nm": {"ε1": -23, "ε2": 20}, "dip_in_reflectance": {"wavelength_nm": 600, "reflectance_percent": 76}, "interband_ε2": {"0.5 eV": 171, "0.75 eV": 84, "1 eV": 54, "1.25 eV": 33, "1.5 eV": 26, "2 eV": 20, "3 eV": 8.2, "5 eV": 1.7}, "plasmonic_quality_−ε1/ε2_at_633_nm": 1.1, "colour_CIELAB": {"L*": 90, "a*": 1, "b*": -3, "C*": 3}, "sunlight_absorbed_by_an_opaque_piece_percent": 17, "daylight_through_a_10_nm_film_percent": 16, "width_of_hyperbolic_range_eV": 0.0, "absorption_of_a_small_sphere_in_water_um2_per_um3": {"400 to 700 nm": 7.8, "700 to 1350 nm": 1.7}, "mean_interband_ε2_from_800_to_2500_nm": 63}, "structure": {"cell": {"a": 10.435, "b": 6.735, "c": 5.446}, "sites": [["Mg", "4g", 0, 0.2406, 0], ["Mg", "4k", 0.25, 0.2418, 0.3696], ["In", "2c", 0, 0, 0.5], ["In", "2e", 0.25, 0, 0.8727], ["In", "2f", 0.25, 0.5, 0.892], ["Bi", "2d", 0, 0.5, 0.5]], "relaxed_in": "r²SCAN", "starting_structure": "a calculated one from the Alexandria database"}, "ground_state": {"method": "r²SCAN", "program": "dft", "energy_above_hull_meV_per_atom": 98, "magnetic_order": "none"}, "notes_on_the_results": {"notes": ["The free electrons' plasma energy is 6.40 eV (6.6 along a, 6.7 along b and 5.9 along c). The plasmon is given for light polarised along b, where the crystal conducts best. With the transitions between bands, the lowest plasmon lies at 11.56 eV, where that polarisation's ε₁ rises through zero and ε₂, with the free electrons' part, is 0.12.", "For light polarised along b, the ε₂ of the transitions between bands is already over 1 at 0.3 eV, the lowest energy that is looked at, so no onset is given. A clear window, in which it stays under 1 just above the plasmon, is looked for only where the plasmon lies under 5 eV.", "At 633 nm, depending on the polarisation, it reflects 79% along a, 75% along b and 80% along c, a contrast of 5 points.", "The absorption of a small sphere of it in water has no strong, clear peak between 0.5 and 5 eV, but rises to 106 μm² per μm³ by 5 eV. The sphere's plasmon needs ε₁ near −3.5 and a small ε₂."]}, "run_times": {"this_property": ["r²SCAN single point with independent-particle optics (16 atoms, 180 k-points, 90-point k-mesh for the optics, 204 bands, k·p interpolation between the k-points): 60 s on 16 vCPUs (AMD EPYC)."]}}